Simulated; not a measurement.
{"compound": "Ru(C9H15N2Si)2(cod)", "formula": "C26H42N4RuSi2", "g_per_mol": 567.9, "ligands_with_charges_guessed_from_their_bond_lengths": {"C9H15N2Si": "Cc1cc[n-]c(=N[Si](C)(C)C)c1, bound by 2 N", "cod": "C1CC=CCCC=C1, bound by 4 C"}, "crystal": "The start is a measured structure (at 193 K, Deeken et al., 2006, Zeitschrift f\\\"ur Kristallographie - New Crystal Structures 221 93; COD 8101937). As it's used here, it's in C2/c and is made of molecules, with 4 C26H42N4RuSi2 in a primitive cell.", "method": "Plane-wave PAW DFT in VASP 6.6.1, at 520 eV, without spin–orbit coupling. rev-vdW-DF2 relaxed the crystal, with its cell and in its starting symmetry unless a mode at Γ proved clearly unstable, and the free molecule. r²SCAN-D4, r²SCAN+rVV10 and, in all but the dearest crystals, PBE0-D4 are single points on those structures. The compound is taken to stay this crystal and to evaporate whole: melting, other crystal forms, the loss of a ligand and decomposition weren't calculated, so a value doesn't show that it can be sublimed. Each molecule is in a cube that keeps it over 9 Å from its images, with a dipole correction. The crystal's k-mesh is 2×2×1 for its energies, in a primitive cell of 11.4×11.4×21.1 Å, and repeats over at least 10.5 Å for its relaxation. PBE0's exact exchange is cut off at 7 Å in both phases. No larger or smaller molecule was tried in the vapour. Its vibrations weren't calculated, so it has no vapour pressure, and the crystal's stability is untested.", "known_errors": ["In a check against measurements, rev-vdW-DF2 met our marks for enthalpies and temperatures, but missed our mark for changes between like compounds. They're mostly halides, carbonyls, cyclopentadienyls and β-diketonates, with no amide or alkoxide. Some vibrations, single points and gases' shapes were redone after its first scores.", "On 69 measured crystals the enthalpy's mean error was 13% in rev-vdW-DF2, 13% in r²SCAN-D4, 19% in r²SCAN+rVV10 and 11% in PBE0-D4, with biases of +8%, +3%, +17% and +3%. Part of that is the measurements', as two of one compound differ by 13% on average, in the 39 that have several. In rev-vdW-DF2 the change between 92 like pairs was off by 14 kJ/mol (81% of its mean size), with the right sign in 40 of the 53 changes of 10 kJ/mol or more.", "On 29, the kelvins at which a measured pressure is reached were off by 8%, 12%, 8% and 12%, in that order of methods, and the pressures by a mean 1.0, 1.6, 1.0 and 1.7 powers of ten. For the 16 metal-organics, hypothetical packings included, log10 of the calculated pressure over the measured one averaged +1.2, +1.9, +0.1 and +2.4, and 9 M(acac)3's entropies of sublimation were 12 to 20% too high, which r²SCAN+rVV10's high enthalpies offset.", "Hypothetical packings were off by 24% in 25 enthalpies and 15% in 6 temperatures, in rev-vdW-DF2. The worst temperature, ZrBr4's, was off by -44%.", "A second DFT program, our DFT code, repeated 44 early crystals' static energies on the same structures. It differed by a mean 1.5% in r²SCAN+rVV10, but was always lower in rev-vdW-DF2: by 4 to 7% for compounds with carbon, and by up to 18% for halides.", "In small crystals, 680 eV (six tested) or finer grids (five) moved the static energies by 0.6% at most. Another 3 Å on the least vacuum and the mesh's least repeat (eleven) moved them by up to 0.3%, or 2% in SbI3. A larger cell for the vibrations moved six crystals' entropies by up to 1.6%, and their lowest optical modes by up to 7%, but in 39 whose first cell had forces of over 0.04 eV/Å it moved the entropy by up to 6%, and in 17 of those a low mode by 10 to 58%. ", "For a random 30 early molecules of over 35 atoms, a longer search of the gas's shapes, from another seed, gained at most 0.6 kJ/mol (0.3% of the static energy). "], "spin": {"net_unpaired_electrons": "0", "about": "No other spin of the crystal's own molecule was calculated."}, "sublimation": [{"change": "Ru(C9H15N2Si)2(cod), crystal → Ru(C9H15N2Si)2(cod), gas", "static_energy_kJ_per_mol": {"rev-vdW-DF2": 166.6, "r²SCAN-D4": 148.5, "r²SCAN+rVV10": 171.2, "PBE0-D4": 141.5, "range": "29.7 kJ/mol, 19% of their mean size"}, "enthalpy_at_298_K_kJ_per_mol_guessed_as_2RT_less": {"rev-vdW-DF2": 161.7, "r²SCAN-D4": 143.6, "r²SCAN+rVV10": 166.2, "PBE0-D4": 136.5, "range": "29.7 kJ/mol, 20% of their mean size"}}], "parts_of_the_first_static_energy_kJ_per_mol": {"parting_the_rigid_molecules_in_rev-vdW-DF2": 174.1, "their_relaxing_in_the_gas_in_rev-vdW-DF2": -7.5, "the_D4_term_of_r²SCAN-D4": 110.8, "the_D4_term_of_PBE0-D4": 175.4}, "in_rev-vdW-DF2": {"mean_bonds_Å": {"measured": {"Ru–N": 2.126, "Ru–C": 2.183}, "relaxed_crystal": {"Ru–N": 2.118, "Ru–C": 2.169}, "gas": {"Ru–N": 2.12, "Ru–C": 2.173}}, "crystal": {"density_g_per_cm3": 1.394, "short_contacts_between_molecules_Å": {"C···H": 2.57, "H···H": 2.21, "C···C": 3.4}, "space_group": "C2/c", "hall_symbol": "-C 2yc", "cell_Å_and_degrees": [16.191, 15.945, 21.089, 90.0, 96.264, 90.0], "fractional_sites": "Ru 0.2118 0.7309 0.2230; Si 0.8438 0.2230 0.3800; Si 0.0986 0.8208 0.0750; N 0.1667 0.8323 0.2692; N 0.8042 0.3031 0.1893; N 0.7684 0.2560 0.3196; N 0.1798 0.7953 0.1335; C 0.5984 0.4486 0.3106; C 0.9209 0.3804 0.1616; C 0.6087 0.3922 0.2619; C 0.8834 0.3272 0.2022; C 0.6501 0.4421 0.3687; C 0.8740 0.4100 0.1057; C 0.7097 0.3788 0.3760; C 0.7916 0.3847 0.0928; C 0.6394 0.5004 0.4231; C 0.9113 0.4698 0.0615; C 0.2416 0.5431 0.2597; C 0.1635 0.5929 0.1244; C 0.1740 0.5746 0.3001; C 0.0910 0.5908 0.1660; C 0.9235 0.1538 0.3477; C 0.9007 0.3171 0.4188; C 0.2961 0.6641 0.4448; C 0.1248 0.7858 0.9942; C 0.9970 0.7715 0.0890; C 0.5808 0.4379 0.0754; C 0.7179 0.3227 0.3251; C 0.7563 0.3299 0.1353; C 0.2767 0.6120 0.2201; C 0.2412 0.6328 0.1581; C 0.1322 0.6548 0.2756; C 0.0941 0.6639 0.2127; H 0.5518 0.4984 0.3034; H 0.9855 0.3996 0.1736; H 0.0707 0.8944 0.2158; H 0.9164 0.3034 0.2466; H 0.7490 0.3722 0.4211; H 0.7548 0.4063 0.0493; H 0.6065 0.5580 0.4065; H 0.6998 0.5180 0.4488; H 0.6031 0.4698 0.4579; H 0.9766 0.4542 0.0567; H 0.9103 0.5345 0.0803; H 0.8763 0.4700 0.0137; H 0.2925 0.5144 0.2915; H 0.2173 0.4919 0.2275; H 0.1773 0.5286 0.1082; H 0.1448 0.6300 0.0810; H 0.1267 0.5252 0.3034; H 0.2020 0.5859 0.3493; H 0.0313 0.5915 0.1353; H 0.0914 0.5314 0.1930; H 0.9696 0.1358 0.3879; H 0.9573 0.1861 0.3122; H 0.3968 0.5955 0.3265; H 0.8752 0.3371 0.4628; H 0.8980 0.3712 0.3861; H 0.9667 0.3013 0.4317; H 0.2382 0.6951 0.4555; H 0.2812 0.5985 0.4318; H 0.8390 0.1633 0.4892; H 0.1857 0.8090 0.9829; H 0.0776 0.8072 0.9559; H 0.1270 0.7168 0.9916; H 0.9748 0.7922 0.1340; H 0.9981 0.7026 0.0878; H 0.9504 0.7924 0.0500; H 0.6383 0.4746 0.0750; H 0.5516 0.4563 0.1182; H 0.0382 0.9565 0.0334; H 0.3433 0.6248 0.2307; H 0.2827 0.6604 0.1258; H 0.1098 0.6946 0.3126; H 0.0445 0.7106 0.2045"}, "gas": {"Ru(C9H15N2Si)2(cod)": {"search": "The learned potential OrbMol-v2 relaxed 24 shaken starts, with any groups turned, and no other isomer tried. DFT relaxed the shape that it has in the crystal's start, and the potential's lowest. They ended within 0.3 kJ/mol.", "ligand_atoms_at_bonding_distance": "Ru has 4 C and 4 N", "dipole_D": 1.31, "structure_Å": "Ru -0.290 -0.466 0.413; Si -0.333 2.597 2.562; Si 0.399 -2.490 -2.657; N -1.036 0.942 -0.899; N 1.663 0.066 0.005; N -0.607 1.540 1.197; N 0.664 -1.448 -1.279; C -1.946 2.310 -2.616; C 3.903 0.836 -0.176; C -1.459 1.094 -2.159; C 2.662 0.840 0.443; C -2.007 3.403 -1.725; C 4.115 -0.014 -1.283; C -1.575 3.232 -0.414; C 3.074 -0.823 -1.724; C -2.537 4.730 -2.196; C 5.455 -0.039 -1.967; C -1.098 -1.451 3.262; C -0.283 -3.458 1.072; C -2.340 -0.759 2.671; C -1.780 -3.174 0.842; C 0.562 1.719 3.959; C 0.756 4.056 2.059; C -1.959 3.268 3.245; C 1.484 -4.032 -2.567; C -1.389 -3.048 -2.779; C 0.789 -1.574 -4.262; C -1.073 1.974 0.002; C 1.819 -0.774 -1.067; C 0.141 -1.271 2.391; C 0.512 -2.215 1.413; C -2.314 -0.682 1.158; C -2.032 -1.769 0.307; H -2.278 2.410 -3.650; H 4.700 1.482 0.196; H -1.390 0.216 -2.805; H 2.443 1.477 1.302; H -1.632 4.062 0.291; H 3.227 -1.498 -2.567; H -3.559 4.627 -2.594; H -1.914 5.133 -3.010; H -2.558 5.469 -1.383; H 6.257 -0.290 -1.254; H 5.698 0.949 -2.389; H 5.478 -0.774 -2.784; H -0.900 -1.051 4.270; H -1.285 -2.528 3.405; H -0.148 -4.230 1.856; H 0.148 -3.882 0.151; H -3.267 -1.260 3.016; H -2.393 0.274 3.051; H -2.190 -3.916 0.138; H -2.348 -3.311 1.777; H -0.018 0.888 4.385; H 0.730 2.452 4.766; H 1.547 1.333 3.655; H 0.307 4.686 1.276; H 1.732 3.713 1.679; H 0.946 4.699 2.935; H -2.572 2.464 3.683; H -1.769 4.012 4.037; H -2.566 3.756 2.467; H 2.549 -3.783 -2.443; H 1.385 -4.629 -3.489; H 1.196 -4.676 -1.720; H -2.090 -2.205 -2.881; H -1.707 -3.660 -1.924; H -1.488 -3.669 -3.685; H 1.835 -1.243 -4.332; H 0.156 -0.678 -4.372; H 0.589 -2.232 -5.124; H 0.947 -0.671 2.822; H 1.579 -2.281 1.161; H -2.911 0.139 0.740; H -2.427 -1.707 -0.711"}}}, "run_times": ["r²SCAN single point on a molecule, to choose its spin, in VASP (75 atoms): 88 s on 32 vCPUs (AMD EPYC).", "rev-vdW-DF2 relaxation of a crystal and its cell in VASP (300 atoms): 3,309 s on 32 vCPUs (AMD EPYC).", "single points on a crystal, up to r²SCAN+rVV10, in VASP (300 atoms): 2,438 s on 32 vCPUs (Intel Xeon).", "single points on a crystal, up to PBE0, in VASP (300 atoms): 34,203 s on 32 vCPUs (Intel Xeon).", "rev-vdW-DF2 single point on a molecule in its crystal's shape, in VASP (75 atoms): 213 s on 32 vCPUs (AMD EPYC).", "a search of a molecule's shapes, with the learned potential OrbMol-v2 (75 atoms): 314 s on 8 vCPUs (AMD EPYC).", "rev-vdW-DF2 relaxation of a molecule in VASP, 2 runs (75 atoms): 1,859 to 2,195 s each on 32 vCPUs (AMD EPYC).", "single points on a molecule, up to r²SCAN+rVV10, in VASP (75 atoms): 448 s on 32 vCPUs (Intel Xeon).", "single points on a molecule, up to PBE0, in VASP (75 atoms): 573 s on 32 vCPUs (Intel Xeon)."]}